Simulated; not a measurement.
{"material": "amorphous Al₆₇Si₁₆Ba₁₂Sr₅ oxide", "nominal_atomic_percent": {"Al": 26.85, "Ba": 4.81, "O": 59.92, "Si": 6.41, "Sr": 2.0}, "how_its_cells_were_made": "The learned potential PET-MAD-S 1.6 cooled 6 melts of about 98 atoms (starting temperature 3100 to 3700 K) at 69 to 81 K/ps, with its pressure corrected to DFT's, to 45% of their starting temperature, and then to 300 K in a few ps. VASP, in r²SCAN+rVV10 without spin, then relaxed each glass's atoms and volume at 0 K. Springs kept the hot anions from pairing. So fast a quench leaves more disorder than a real glass has, and the composition may really crystallise or unmix.", "cell": "Number 2 of 6. One cell's values scatter about the glass's.", "atoms_in_the_cell": {"Al": 26, "Ba": 5, "O": 58, "Si": 6, "Sr": 2}, "structure": {"method": "A learned potential's quench, last relaxed in r²SCAN+rVV10 by our DFT code.", "cubic_cell_side_angstrom": 10.807, "positions_angstrom": {"Al": [[10.0, 10.7, 5.69], [1.31, 5.31, 5.94], [6.87, 4.82, 8.21], [7.66, 1.31, 6.6], [8.79, 4.62, 0.09], [4.92, 5.48, 4.36], [4.12, 9.37, 10.27], [1.91, 0.87, 4.99], [8.79, 4.52, 5.65], [2.73, 0.04, 8.02], [4.05, 1.31, 0.9], [5.06, 6.6, 9.72], [9.12, 7.73, 10.76], [1.93, 3.08, 8.4], [5.61, 0.96, 9.24], [3.9, 5.17, 7.26], [1.75, 8.59, 6.14], [5.88, 3.8, 0.15], [1.6, 7.91, 0.69], [2.59, 6.98, 3.82], [2.19, 7.39, 8.53], [7.12, 9.13, 10.22], [0.85, 9.52, 2.66], [8.34, 9.05, 2.57], [10.46, 2.68, 6.58], [3.53, 5.31, 1.44]], "Ba": [[5.34, 8.21, 6.8], [10.15, 6.21, 2.71], [9.16, 1.15, 9.45], [0.46, 2.52, 2.33], [4.43, 9.85, 3.31]], "O": [[6.36, 6.42, 8.64], [1.98, 5.95, 0.78], [4.85, 3.74, 4.21], [8.41, 6.23, 0.39], [1.44, 10.8, 9.32], [7.34, 4.0, 9.88], [4.34, 10.48, 8.88], [5.51, 8.27, 10.22], [3.75, 6.48, 8.46], [4.32, 10.39, 0.83], [0.36, 1.32, 5.69], [0.19, 9.3, 5.88], [6.33, 3.97, 1.82], [4.77, 5.29, 0.12], [5.3, 4.19, 7.61], [2.18, 4.07, 9.81], [3.08, 1.82, 8.15], [3.91, 5.94, 5.7], [8.25, 5.08, 7.24], [10.66, 0.92, 0.55], [5.14, 2.19, 10.55], [0.93, 6.39, 9.22], [7.46, 1.84, 2.77], [4.44, 1.6, 2.6], [8.46, 8.43, 9.27], [8.1, 8.93, 0.86], [2.67, 2.36, 4.38], [2.35, 1.45, 0.61], [7.84, 7.5, 3.17], [1.48, 5.73, 4.25], [1.34, 6.91, 6.78], [2.95, 8.32, 4.89], [4.01, 6.24, 2.94], [10.57, 4.53, 10.75], [2.37, 4.27, 7.04], [8.7, 2.71, 6.3], [9.04, 6.27, 5.1], [6.84, 10.79, 9.96], [9.1, 0.47, 4.3], [10.72, 7.67, 0.49], [7.63, 8.36, 5.78], [8.91, 0.16, 7.03], [0.25, 2.65, 8.18], [6.33, 6.3, 4.88], [3.12, 3.76, 2.12], [2.96, 0.12, 6.16], [7.05, 10.12, 3.14], [10.65, 4.27, 5.82], [8.11, 4.1, 4.01], [8.87, 3.64, 1.57], [1.6, 10.81, 3.53], [6.43, 1.56, 7.82], [1.83, 7.96, 2.52], [10.03, 9.06, 2.92], [2.84, 8.13, 10.23], [1.45, 9.76, 0.97], [6.63, 0.96, 5.18], [2.47, 8.96, 7.71]], "Si": [[3.79, 2.9, 3.32], [1.28, 0.33, 0.07], [7.57, 0.66, 3.87], [7.71, 7.14, 4.73], [7.64, 3.43, 2.63], [1.15, 5.2, 10.29]], "Sr": [[9.46, 7.49, 7.28], [4.6, 2.22, 6.29]]}}, "density": {"method": "The volume that VASP's r²SCAN+rVV10 gave after the learned potential's quench.", "known_error": "It was 4% from the measured density (root mean square) in 45 oxide glasses and dense films.", "g_per_cm3": 3.5}, "thermal_conductivity": {"method": "Calculated by the harmonic theory of Allen and Feldman, in r²SCAN+rVV10 without spin, by our plane-wave PAW DFT code. That relaxed the cell's atoms again at its volume, to 0.003 eV/Å, and found its force constants by perturbation theory, at 500 eV and Γ. They were interpolated to 4×4×4 wavevectors, with the long-ranged forces of the Born charges. A mode's diffusivity sums its couplings to the others by the heat flux, and we gave that sum's delta function a Gaussian's standard deviation of 1.4 meV, which is four spacings of the lower half of the modes. The modes have Bose–Einstein statistics, and the structure is frozen at every temperature. Anharmonicity, the long free paths of sound waves, any electrons' heat and a film's interfaces are left out.", "known_error": "It usually reads low, and it failed its check on films. For about 55 bulk oxide glasses at room temperature, it gave a median 0.8 of the measured value, and 0.65 to 1.1 for eight in ten. About a quarter of those were measured as diffusivities, which we multiplied by our own heat capacities. For 19 oxide and nitride films the median was 0.8 too, but that range was 0.5 to 1.6, and it predicted the changes between one laboratory's films no better than assuming none. In–Zn and In–Ga–Zn oxides read 0.45 to 0.75, and no oxide of Hf or Zr could be checked. Other temperatures are nearly unchecked, and the cold values can be much lower still, as Si₃N₄'s was at 100 K.", "at_300_k_w_per_m_k": 0.98, "along_x_y_and_z_at_300_k_w_per_m_k": [0.953, 1.04, 0.95], "by_temperature_w_per_m_k": {"100 K": 0.424, "150 K": 0.636, "200 K": 0.789, "250 K": 0.9, "300 K": 0.98, "400 K": 1.08, "500 K": 1.14, "600 K": 1.18}}, "dielectric_response": {"method": "Perturbation theory in r²SCAN+rVV10 by our DFT code, on a shifted 2×2×2 mesh, with the ions' part from the harmonic modes at Γ. One soft mode can dominate that part in a cell.", "known_error": "These weren't themselves checked against measurements. In 356 oxide cells both constants were a median 2% above those of a method in VASP, whose static constant erred by about 25% against measured oxides. That one was 1.6 to 1.8 times too high for five of nine films with much La or Zr, and only 0.4 to 0.6 of the four highest measured constants, those of Nb₂O₅, SrTa₂O₆, LaLuO₃ and a bismuth borate.", "electronic_dielectric_constant": 2.77, "static_dielectric_constant": 9.63, "mean_born_charges_e": {"Al": 2.66, "Ba": 2.66, "O": -1.82, "Si": 3.04, "Sr": 2.44}}, "run_times": ["r²SCAN+rVV10 relaxation, perturbation theory with a field and Allen–Feldman sums in our DFT code (97 atoms): 361 s on 16 vCPUs (AMD EPYC)."]}